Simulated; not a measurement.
{"formula": "C2H5BrN6PbS", "space_group": "P2_1/c", "property": "refractive index and optical absorption", "method": {"name": "r²SCAN with spin–orbit coupling, by independent particles, with the shift that would give HSE06's gap without the coupling, and without excitons, local fields or phonons", "program": "dft", "known_error": "In our tests it missed 15 measured gaps of compounds of Tl, Pb or Bi by 0.4 eV on average, mostly too low, and eight refractive indices were 4% too high."}, "notes": ["Each transition is smeared by 0.1 eV, which limits how well an onset is placed.", "Local fields would lower the index and the absorption most for light polarised perpendicular to its layers. In our tests on four layered semiconductors, that index less the one within the layers was 0.2 to 0.6 too high, so a large birefringence may be half the real one, and a small one many times too small or of the wrong sign.", "In our tests on five halides of Tl or Pb, HSE06's gap with the coupling was 0.4 to 1.0 eV narrower than the measured one.", "The remaining notes are on the crystal's structure and ground state.", "Without spin–orbit coupling, the gap in r²SCAN+rVV10 of a halide of Tl or Pb is typically about 10% too narrow.", "With spin–orbit coupling a gap in r²SCAN+rVV10 is usually too narrow, so it needn't be nearer the real one than the gap without."], "caution": "The crystal's structure or ground state is in some doubt; see the notes after the results.", "values": {"refractive_index_at_long_wavelengths": 2.0, "electronic_permittivity": 4.01, "refractive_index_at_589_nm": 2.08, "refractive_index_at_589_nm_by_polarisation": {"at 17° from c": 2.03, "along b": 2.1, "at 33° from a": 2.12}, "birefringence_at_long_wavelengths": 0.076, "birefringence_at_589_nm": 0.088, "abbe_number": 17, "onset_of_direct_absorption_at_1_per_μm_eV": 3.74, "onset_above_band_gap_eV": 0.02, "onset_of_direct_absorption_at_10_per_μm_eV": 3.85, "direct_absorption_at_589_nm_per_μm": 0, "efficiency_of_an_ideal_solar_cell_0.5_μm_thick_by_direct_absorption_percent": 0.4}, "structure": {"cell": {"a": 9.822, "b": 11.415, "c": 7.498, "beta": 106.67}, "sites": [["Pb", "4e", 0.1541, 0.1618, 0.4294], ["C", "4e", 0.114, 0.7395, 0.9215], ["C", "4e", 0.2599, 0.6062, 0.8738], ["N", "4e", 0.0651, 0.6355, 0.9505], ["N", "4e", 0.1585, 0.5512, 0.9236], ["N", "4e", 0.2383, 0.7231, 0.8733], ["N", "4e", 0.3238, 0.6939, 0.3209], ["N", "4e", 0.3609, 0.0643, 0.2994], ["N", "4e", 0.3754, 0.5567, 0.8406], ["H", "4e", 0.2616, 0.6217, 0.277], ["H", "4e", 0.341, 0.0769, 0.159], ["H", "4e", 0.4028, 0.669, 0.4369], ["H", "4e", 0.4302, 0.6053, 0.7694], ["H", "4e", 0.4548, 0.1036, 0.3651], ["S", "4e", 0.0387, 0.6266, 0.4323], ["Br", "4e", 0.3576, 0.1221, 0.8323]], "relaxed_in": "r²SCAN+rVV10", "starting_structure": "a measured one from the Crystallography Open Database"}, "ground_state": {"method": "r²SCAN+rVV10", "program": "dft", "energy_above_hull_meV_per_atom": 262, "magnetic_order": "none"}, "notes_on_the_results": {"notes": ["Every transition is moved up by 0.61 eV, which without the coupling would make the least direct gap 4.07 eV, as in HSE06. The coupling narrows r²SCAN's least direct gap by 0.33 eV, to 3.13 eV, which the shift makes 3.74 eV. It narrows r²SCAN's band gap by 0.33 eV, and the same change turns the 4.05 eV in HSE06 into 3.72 eV.", "Some polarisation reaches 1 per μm at 3.74 eV, and at 3.82 eV all of them do, a spread of 0.08 eV. The first polarisation lies along b and the last at 21° from a, 90° apart.", "Up to 11 eV, the mean ε₂, smoothed by 0.1 eV, has peaks of 2.9 at 4.1 eV and 4.4 at 6.2 eV.", "Without the coupling, by the same functional and shift, absorption would reach 1 per μm at 4.07 eV, which is 0.02 eV above its band gap of 4.05 eV; the spread between polarisations would be 0.20 eV; the index at 589 nm would be 2.05; the Abbe number would be 19.9; a film's efficiency would be 0.0%.", "The remaining notes are on the crystal's structure and ground state.", "The ground state's band edges weren't searched for again with spin–orbit coupling, so its gap with that may be too wide."]}, "run_times": {"this_property": ["r²SCAN single point, 2 runs (64 atoms): 10 s (12 k-points) and 14 s (48 k-points) on 16 vCPUs (AMD EPYC).", "r²SCAN single point with band energies, 3 runs (64 atoms, 12 k-points): from 11 s (bands at 10 k-points) to 36 s (bands at 63 k-points) on 16 vCPUs (AMD EPYC), summing to 62 s.", "HSE06 single point with band energies (64 atoms, 6 k-points, bands at 8 k-points): 37 s on 32 vCPUs (Intel Xeon).", "r²SCAN+SOC single point with band energies (64 atoms, 12 k-points, with a search for the band edges over many further k-points): 28 s on 16 vCPUs (AMD EPYC).", "r²SCAN+SOC single point with independent-particle optics (64 atoms, 24 k-points, 192-point k-mesh for the optics, 636 bands): 9.8 min on 16 vCPUs (AMD EPYC).", "r²SCAN single point with independent-particle optics, 2 runs (64 atoms, 24 k-points, 318 bands): 42 s (k·p interpolation between the k-points) and 76 s (192-point k-mesh for the optics) on 16 vCPUs (AMD EPYC).", "Together these used 4.0 vCPU-hours."]}}